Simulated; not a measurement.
{"formula": "CdSnAs2", "space_group": "I-42d", "property": "relaxed structure and ground state", "method": {"name": "r²SCAN", "program": "VASP 6.6.1", "in_general": "The crystal is relaxed with density functional theory in VASP, a plane-wave PAW code, using r²SCAN, a meta-GGA functional, with spin. DFT starts from a learned potential's guess (PET-MAD or PET-OMat) where that lies near the starting structure, and from the starting structure too where the guess goes far. A few collinear magnetic orders are tried wherever a moment survives, and the relaxation keeps the starting symmetry unless such an order lowers it. All this is at 0 K, for perfectly ordered crystals, without zero-point energy, spin–orbit coupling, a Hubbard U or long-range dispersion forces. VASP gives the energies, forces and stresses, and our own optimiser moves the atoms and the cell, with the stress corrected for the finite cutoff."}, "structure": {"cell": {"a": 6.147, "c": 12.026}, "sites": [["Cd", "4a", 0, 0, 0], ["Sn", "4b", 0, 0, 0.5], ["As", "8d", 0.254, 0.25, 0.125]], "relaxed_in": "r²SCAN", "starting_structure": "a calculated one from the Materials Project", "before_relaxation": {"space_group": "I-42d", "cell": {"a": 6.146, "c": 12.042}, "sites": [["Cd", "4a", 0, 0, 0], ["Sn", "4b", 0, 0, 0.5], ["As", "8d", 0.2546, 0.25, 0.125]]}}, "values": {"volume_Å3_per_atom": 28.4, "density_g_per_cm3": 5.57, "formation_energy_eV_per_atom": -0.203, "cohesive_energy_eV_per_atom": 2.7, "band_gap_eV": 0.0, "magnetic_order": "none"}, "notes_on_the_results": {"notes": ["Relaxed CdSnAs₂: space group I-42d, 8 atoms in the primitive cell, 28.40 Å³ per atom, 5.57 g/cm³", "Neighbours: Cd has 4 As at 2.66 Å [CdAs₄ tetrahedron]. Sn has 4 As at 2.63 Å [SnAs₄ tetrahedron]. As has 2 Sn at 2.63 Å and 2 Cd at 2.66 Å.", "Formation energy: −0.203 eV per atom, from hcp Cd (space group P6_3/mmc), grey Sn (space group Fd-3m) and black As (space group Cmce, not its usual form).", "Magnetism: no moments survive from a start with parallel spins.", "Band gap (r²SCAN): none, or under 0.05 eV, as the valence and conduction bands touch or nearly do. They are at most 0.01 eV apart, and the search goes no further. The density of states at the Fermi level, averaged over about 0.1 eV, is under 0.02 per eV per atom."]}, "run_times": {"this_calculation": ["VASP, r²SCAN single point, 3 runs (8 atoms): from 95 s (3×3×3 k-mesh, spin-polarised, light settings) to 2.0 min (128 k-points) on 4 vCPUs (AMD EPYC), summing to 5.3 min.", "The learned potential PET-OMat, finite-difference Hessian to precondition DFT's relaxation (8 atoms): 11 s on 4 vCPUs (AMD EPYC).", "VASP, r²SCAN relaxation (8 atoms, 75 k-points, 3 steps): 97 s on 16 vCPUs (AMD EPYC).", "VASP, r²SCAN single point with band energies (8 atoms, 5×5×5 k-mesh, bands at 310 k-points): 9.2 min on 16 vCPUs (AMD EPYC).", "Together these used 3.3 vCPU-hours."]}}